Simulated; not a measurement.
{"formula": "LaFe6Ga6", "space_group": "Immm", "property": "magnetic ground state among collinear orders", "method": {"name": "r²SCAN", "program": "dft", "known_error": "On metals of V to Ni other than oxides and halides in our tests, it told rightly whether a magnet has a net moment or is an antiferromagnet in 82 of 96, made strong magnets' net moments 14% too large on average, and gave moments to 13 of 22 that have no magnetic order. Its competing phases and elements may have used any of our builds. Put on one zero, their energies agreed within 0.13 meV per atom in nine of ten, but about one magnetic run in fifty ended in another state."}, "notes": ["The moments are spins alone, and a site's is that within a sphere whose radius is about 0.4 of its atom's shortest bond.", "A label such as Fe1 counts that element's sites, in the structure's order.", "The polarisation is averaged over about 0.1 eV.", "Moments that are too large can reverse the polarisation's sign, as they do in iron.", "r²SCAN puts the magnetic metals Cr, Fe and Co too low in energy beside many of their compounds, so one that has been made can seem unstable, most of all where that element is among its competing phases.", "In our tests r²SCAN made most magnetic metals' net moments too large, a few by over half. A weak moment can be several times too large, and even a large one may not be real."], "caution": "Some of these results are doubtful; see the notes after them.", "values": {"magnetic_order": "ferromagnetic", "kind_of_order_is_decided_in_this_method": true, "net_moment_μB_per_formula_unit": 13.98, "magnetisation_T": 0.84, "site_moments_μB": {"La": -0.15, "Fe1": 2.65, "Fe2": 2.54, "Ga1": -0.06, "Ga2": -0.07, "Ga3": -0.09}, "spin_polarisation_at_fermi_level_percent": 4, "list_of_orders": [{"order": "parallel spins", "energy_meV_per_magnetic_atom": 0}, {"order": "spins opposed in none of the Fe2–Fe2 pairs at 2.51 Å, none of the Fe1–Fe2 pairs at 2.53 Å, half of the Fe1–Fe1 pairs at 4.23 Å and 1/4 of the Fe2–Fe2 pairs at 4.38 Å", "energy_meV_per_magnetic_atom": 10.4}, {"order": "spins opposed in none of the Fe2–Fe2 pairs at 2.51 Å, none of the Fe1–Fe2 pairs at 2.53 Å, all of the Fe1–Fe1 pairs at 4.23 Å and half of the Fe2–Fe2 pairs at 4.38 Å", "energy_meV_per_magnetic_atom": 22}, {"order": "spins opposed in all of the Fe2–Fe2 pairs at 2.51 Å, half of the Fe1–Fe2 pairs at 2.53 Å, none of the Fe1–Fe1 pairs at 4.23 Å and all of the Fe2–Fe2 pairs at 4.38 Å", "energy_meV_per_magnetic_atom": 247}]}, "structure": {"cell": {"a": 5.032, "b": 8.749, "c": 8.765}, "sites": [["La", "2a", 0, 0, 0], ["Fe", "4h", 0, 0.2582, 0.5], ["Fe", "8k", 0.25, 0.25, 0.25], ["Ga", "4g", 0, 0.338, 0], ["Ga", "4i", 0, 0, 0.3503], ["Ga", "4j", 0.5, 0, 0.2024]], "relaxed_in": "r²SCAN", "starting_structure": "a calculated one from the Alexandria database"}, "ground_state": {"method": "r²SCAN", "program": "dft", "energy_above_hull_meV_per_atom": 77}, "notes_on_the_results": {"notes": ["By their coarse meshes of k-points, the list's energies can be several meV off.", "This is the lowest state found from 14 collinear starts. The list's distances and energies, per Fe, are from rougher runs with fewer k-points, on the structure relaxed from parallel spins. With the two compared states relaxed and with the full k-points, the best other state of short period (spins opposed in none of the Fe2–Fe2 pairs at 2.51 Å, none of Fe1–Fe2 at 2.53 Å, all of Fe1–Fe1 at 4.23 Å and half of Fe2–Fe2 at 4.38 Å) lies 13.5 meV per Fe higher. An order that turns over less often, as with two layers up and two down, or unevenly, as with one spin in four, lies closer to parallel spins, at +5.7 meV per Fe with the full k-points, but isn't counted as the best other state. The list leaves out further states, from +109 up."]}}